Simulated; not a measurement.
{"formula": "Sc2Rh3Ir3B4", "space_group": "P2/m", "property": "magnetic ground state among collinear orders", "method": {"name": "r²SCAN", "program": "dft", "known_error": "On metals with no moment on V to Ni or in an f shell in our tests, it told rightly whether a magnet has a net moment or is an antiferromagnet in 4 of 7, gave moments to 7 of 18 that have no magnetic order, and made weak magnets' moments several times too large. Its competing phases and elements may have used any of our builds. Put on one zero, their energies agreed within 0.13 meV per atom in nine of ten, but about one magnetic run in fifty ended in another state."}, "notes": ["The moments are spins alone, and a site's is that within a sphere whose radius is about 0.4 of its atom's shortest bond.", "The values with spin–orbit coupling rest on a further run, with no atom moved and the spins started along c. All the others leave it out.", "r²SCAN can give a metal moments that are too large, or that the real one lacks, and can choose the wrong order."], "caution": "Some of these results are doubtful; see the notes after them.", "values": {"magnetic_order": "antiferromagnetic", "kind_of_order_is_decided_in_this_method": false, "net_moment_μB_per_formula_unit": 0.0, "site_moments_μB": {"Sc": [0.22, -0.22]}, "with_spin_orbit": {"sizes_of_spin_moments_μB": {"Sc": 0.25}}, "without_it_on_the_same_k_points": {"sizes_of_spin_moments_μB": {"Sc": 0.25}}, "list_of_orders": [{"order": "spins opposed in all of the Sc–Sc pairs at 5.45 Å, 2/3 at 5.47 Å and half at 5.53 Å", "energy_meV_per_magnetic_atom": -1.0}, {"order": "spins opposed in none of the Sc–Sc pairs at 5.45 Å, all at 5.47 Å and half at 5.53 Å", "energy_meV_per_magnetic_atom": -0.8}, {"order": "the ground state's order (spins opposed in all of the Sc–Sc pairs at 5.45 Å, 1/3 at 5.47 Å and all at 5.53 Å)", "energy_meV_per_magnetic_atom": -0.6}, {"order": "spins opposed in all of the Sc–Sc pairs at 5.45 Å, 1/3 at 5.47 Å and none at 5.53 Å", "energy_meV_per_magnetic_atom": -0.5}, {"order": "parallel spins", "energy_meV_per_magnetic_atom": 0}]}, "structure": {"cell": {"a": 5.479, "b": 2.913, "c": 9.543, "beta": 90.17}, "sites": [["Sc", "2m", 0.2513, 0, 0.2519], ["Rh", "1b", 0, 0.5, 0], ["Rh", "1e", 0.5, 0.5, 0], ["Rh", "1f", 0, 0.5, 0.5], ["Ir", "1h", 0.5, 0.5, 0.5], ["Ir", "2n", 0.2473, 0.5, 0.7508], ["B", "2m", 0.2482, 0, 0.5839], ["B", "2m", 0.2498, 0, 0.918]], "relaxed_in": "r²SCAN", "starting_structure": "a calculated one, made by putting other elements into a structure from the Materials Project or the Crystallography Open Database and relaxing it with the learned potential PET-OMat"}, "ground_state": {"method": "r²SCAN", "program": "dft", "energy_above_hull_meV_per_atom": 51}, "notes_on_the_results": {"notes": ["By their coarse meshes of k-points, the list's energies can be several meV off.", "The magnetic order is undecided, since the lowest states are too close to rank with confidence. One of them has a net moment of 0.6 μB per formula unit, and the values are for another. Spins are parallel out to 2.91 Å, and opposed in all of the Sc–Sc pairs at 5.46 Å and in 1/3 at 5.48 Å. The spins form alternating (001) layers, 4.8 Å apart.", "No state is clearly lower than this one, of those found from 18 collinear starts. The list's distances and energies, per Sc, are from rougher runs with fewer k-points, on the structure relaxed from parallel spins. With the two compared states relaxed and with the full k-points, this state lies 0.7 meV per Sc below parallel spins. The list leaves out further states, from −0.3 up."]}}